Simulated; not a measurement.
{"formula": "Ag2PdGaF6", "space_group": "P-1", "property": "refractive index and optical absorption", "method": {"name": "r²SCAN by independent particles, moved to HSE06's gap, without excitons, local fields, phonons or spin–orbit coupling", "program": "dft", "known_error": "We have no test on magnets, and in our tests on 54 other crystals with direct gaps over 1.2 eV, it missed the refractive index measured below the gap by 3% on average."}, "notes": ["In a magnet one shift for all transitions is crude, and those within an ion's own shell, which colour many such crystals, are missing.", "The onsets share the error of HSE06's gap. In our one test on a magnet of a 4d or 5d metal HSE06's gap was about 2 eV wider than the measured one, and in 44 magnetic insulators of 3d metals it missed by 0.7 eV on average.", "The remaining notes are on the crystal's structure and ground state.", "r²SCAN can choose the wrong magnetic order, or give one to a crystal that really has none."], "caution": "The crystal's structure or ground state is in some doubt; see the notes after the results.", "values": {"refractive_index_at_long_wavelengths": 1.86, "electronic_permittivity": 3.48, "refractive_index_at_589_nm": 1.98, "refractive_index_at_589_nm_by_polarisation": {"at 38° from b": 1.83, "at 37° from a": 1.88, "at 11° from c": 2.2}, "birefringence_at_long_wavelengths": 0.243, "birefringence_at_589_nm": 0.371, "abbe_number": null, "onset_of_direct_absorption_at_1_per_μm_eV": 2.52, "onset_above_band_gap_eV": 0.3, "onset_of_direct_absorption_at_10_per_μm_eV": 3.18, "direct_absorption_at_589_nm_per_μm": 0, "efficiency_of_an_ideal_solar_cell_0.5_μm_thick_by_direct_absorption_percent": 10.9}, "structure": {"cell": {"a": 5.138, "b": 5.361, "c": 5.545, "alpha": 64.87, "beta": 74.03, "gamma": 88.67}, "sites": [["Ag", "2i", 0.1949, 0.8107, 0.4803], ["Pd", "1a", 0, 0, 0], ["Ga", "1e", 0.5, 0.5, 0], ["F", "2i", 0.2326, 0.3816, 0.8838], ["F", "2i", 0.2489, 0.4284, 0.3418], ["F", "2i", 0.4019, 0.8714, 0.8316]], "relaxed_in": "r²SCAN", "starting_structure": "a calculated one from the Alexandria database"}, "ground_state": {"method": "r²SCAN", "program": "dft", "energy_above_hull_meV_per_atom": 59, "magnetic_order": "antiferromagnetic"}, "notes_on_the_results": {"notes": ["Every transition is moved up by 1.07 eV, which makes the least direct gap 2.38 eV, as in HSE06. The band gap in HSE06 is 2.22 eV, and without phonons nothing is absorbed between the two.", "The transition across r²SCAN's least direct gap is forbidden or nearly so: its Kane energy 2|p|²/m is under 0.01 eV. No transition at that point up to 3.0 eV higher has a mean Kane energy of 1 eV.", "Some polarisation reaches 1 per μm at 2.48 eV, and at 2.67 eV all of them do, a spread of 0.19 eV. The first polarisation lies at 19° from c and the last at 38° from b, 88° apart.", "Up to 9 eV, the mean ε₂, smoothed by 0.1 eV, has peaks of 2.2 at 3.8 eV and 2.4 at 7.4 eV.", "The mean index rises by 0.1763 from 656 to 486 nm, for an Abbe number of 5.6, which doesn't count, since the crystal absorbs at or near those wavelengths.", "Sunlight (AM1.5G) offers 10.4 mA/cm² above the band gap of 2.22 eV, of which a film 500 nm thick on a mirror, with no reflection at its front, absorbs 6.2 by direct transitions. With only the radiative loss of a perfect absorber with that gap, a film's efficiency would be 10.9%.", "The remaining notes are on the crystal's structure and ground state.", "Without a U, the gap in r²SCAN of a compound with moments on an open d shell can be several times too narrow."]}, "run_times": {"this_property": ["HSE06 single point with band energies (20 atoms, 32 k-points, bands at 4 k-points, spin-polarised): 52 s on 16 vCPUs (AMD EPYC).", "r²SCAN single point with independent-particle optics (20 atoms, 168 k-points, 179 bands, k·p interpolation between the k-points, spin-polarised): 94 s on 16 vCPUs (AMD EPYC).", "r²SCAN single point with independent-particle optics (20 atoms, 168 k-points, 1 k-point for the optics, 36 empty bands, spin-polarised): 91 s on 16 vCPUs (AMD EPYC).", "Together these used 63 vCPU-minutes."]}}